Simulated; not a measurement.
{"formula": "Ga8As7N", "space_group": "F-43m", "property": "relaxed structure and formation energy", "method": {"name": "r²SCAN", "program": "dft", "known_error": "On compounds other than oxides and halides in our tests, it missed measured formation enthalpies by 0.06 eV per atom and volumes by 1.6% on average. Its competing phases and elements may have used one too. Put on one zero, their energies agreed within 0.13 meV per atom in nine of ten, but about one magnetic run in fifty ended in another state."}, "notes": ["A learned potential took the relaxation's first steps, and DFT finished it. No distortion of lower symmetry was looked for, except any that an order of spins or orbitals brings, so the crystal may be unstable against one.", "The hull is built from a list of measured and predicted phases of these elements, in the same method. Most of those were relaxed by a learned potential and then loosely by DFT, which in a few left the potential's cell as it was.", "A label such as Ga1 counts that element's sites, in the structure's order.", "The formation energy is relative to α-Ga, black As (not its usual form) and N₂ molecules.", "Our list of phases has no other structure of this formula, so none was compared."], "caution": "Some of these results are doubtful; see the notes after them.", "structure": {"cell": {"a": 11.057}, "sites": [["Ga", "16e", 0.1259, 0.1259, 0.1259], ["Ga", "16e", 0.6107, 0.6107, 0.6107], ["As", "4a", 0, 0, 0], ["As", "24g", 0.501, 0.25, 0.25], ["N", "4b", 0.5, 0.5, 0.5]], "relaxed_in": "r²SCAN", "before_relaxation": {"source": "an ordered model of a disordered alloy, made by putting other elements into a structure from the Materials Project or the Crystallography Open Database and relaxing it with the learned potential PET-OMat", "space_group": "F-43m", "cell": {"a": 11.217}, "sites": [["Ga", "16e", 0.1262, 0.1262, 0.1262], ["Ga", "16e", 0.6096, 0.6096, 0.6096], ["As", "4a", 0, 0, 0], ["As", "24g", 0.5017, 0.25, 0.25], ["N", "4b", 0.5, 0.5, 0.5]]}}, "values": {"formation_energy_eV_per_atom": -0.343, "energy_above_hull_meV_per_atom": 135, "cohesive_energy_eV_per_atom": 3.32, "band_gap_eV": 0.0, "states_at_fermi_level_per_eV_per_atom": 0.06, "unenhanced_sommerfeld_coefficient_mJ_per_K2_per_mol_of_atoms": 0.14, "density_g_per_cm3": 5.39, "volume_Å3_per_atom": 21.12, "magnetic_order": "none", "dimensions_of_bonding": 3, "is_polar": false, "nearest_neighbours_Å": {"Ga–N": 2.12, "Ga–As": 2.39}, "neighbours": {"Ga1": "4 As (3 at 2.39 and 1 at 2.41 Å) [GaAs₄ tetrahedron]", "Ga2": "1 N at 2.12 Å and 3 As at 2.49 Å [GaNAs₃ tetrahedron, angles 103 to 116°]", "As1": "4 Ga at 2.41 Å", "As2": "4 Ga (2 at 2.39 and 2 at 2.49 Å)", "N": "4 Ga at 2.12 Å"}, "shortest_distances_of_other_pairs_Å": {"Ga–Ga": 3.46}, "lowest_mixture_of_other_formulas": [{"formula": "GaAs", "space_group": "F-43m", "share_of_atoms": 0.875, "formation_energy_eV_per_atom": -0.454, "structure_is_from": "the Materials Project"}, {"formula": "GaN", "space_group": "P6_3mc", "share_of_atoms": 0.125, "formation_energy_eV_per_atom": -0.653, "structure_is_from": "the Materials Project"}], "energy_above_that_mixture_meV_per_atom": 135}, "notes_on_the_results": {"notes": ["The states at the Fermi level are averaged over about 0.1 eV. Its bands overlap so little that this average may be what gives it most of them, so they and the Sommerfeld coefficient are only rough.", "No moments survive from a start with parallel spins.", "It has no gap, as the valence and conduction bands overlap, by at least 0.10 eV.", "Its bands, in r²SCAN, touch or overlap only slightly, and that functional can close a real gap."]}, "run_times": {"relaxation_and_ground_state": ["The learned potential PET-MAD, first guess at the structure, which DFT may not use (16 atoms): 7 s on 4 vCPUs (AMD EPYC).", "r²SCAN single point, 4 runs (16 atoms): from 18 s (5×5×5 k-mesh, light settings) to 32 s (9×9×9 k-mesh) on 4 vCPUs, summing to 94 s.", "r²SCAN relaxation (16 atoms, 5×5×5 k-mesh, 4 steps): 16 s on 4 vCPUs (AMD EPYC 9R45).", "r²SCAN single point with band energies, 4 runs (16 atoms, 5×5×5 k-mesh): from 13 s (bands at 6 k-points) to 70 s (bands at 97 k-points) on 4 vCPUs (Intel Xeon), summing to 2.6 min.", "Together these used 18 vCPU-minutes."]}}